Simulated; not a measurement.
{"formula": "InGeSe", "space_group": "R-3m", "property": "point defect", "of": {"defect": "Ge vacancy"}, "method": {"name": "HSE06 supercell at one k-point, with the atoms held where r²SCAN+rVV10 left them after a search in PBEsol, and corrected for its size", "program": "VASP 6.6.1, with our DFT code for the band gap and the permittivities, and pydefect 0.10.1 for the correction", "known_error": "This sort of defect wasn't checked systematically, but donors' levels deeper than 0.1 eV were 0.3 eV from measured ones on average, and anion vacancies' 0.5 eV."}, "notes": ["Only the nearest neighbours are listed, so longer bonds may be left out."], "caution": "Some of these results are doubtful; see the notes after them.", "structure": {"cell": {"a": 4.016, "c": 35.146}, "sites": [["In", "6c", 0, 0, 0.2529], ["Ge", "6c", 0, 0, 0.1784], ["Se", "6c", 0, 0, 0.3779]], "relaxed_in": "r²SCAN+rVV10", "starting_structure": "a calculated one from the Alexandria database"}, "values": {"host_band_gap_eV": 0.75, "stable_charges": [0, -1, -2], "transition_levels": [{"charges": "0/-1", "above_valence_band_eV": 0.26, "below_conduction_band_eV": 0.49}, {"charges": "-1/-2", "above_valence_band_eV": 0.51, "below_conduction_band_eV": 0.24}]}, "ground_state": {"method": "r²SCAN+rVV10", "program": "our DFT code", "energy_above_hull_meV_per_atom": 6, "magnetic_order": "none"}, "notes_on_the_results": {"notes": ["Charges from +2 to −4 were calculated, in a supercell of 48 atoms whose images lie 10.6 Å apart. There, at one mean-value k-point, away from Γ, VASP relaxed 22 defect structures with PBEsol, and then, with r²SCAN+rVV10, the best at each charge that the defect held. A relaxation stops, often at its first step in the second functional, once it is predicted to gain under 4 meV more in the first or 8 meV in the second, and that gain is counted. One that runs out of steps may have up to 50 meV left. The size correction (after Kumagai and Oba) uses a static permittivity of 8.6 to 12.0 by axis, from our DFT code's perturbation theory with r²SCAN. That functional gives this crystal a direct gap of only 0.43 eV, so the permittivity is a rough one, from a coarse k-mesh that avoids the points of high symmetry.", "VASP then ran HSE06 on three of the defect's structures and on the perfect cell, with the atoms held. Those are the states that were stable in r²SCAN or might become so, and the hybrid hasn't tested any other charge. The valence-band top is the perfect cell's highest level, moved by r²SCAN's step from its k-point to the true top, and the gap of 0.7 eV is HSE06's by our DFT code.", "As the Fermi level rises through the gap, the defect's charge goes from 0 to −1, then −2. (0/−1) lies 0.26 eV above the valence-band top and 0.49 eV below the conduction-band bottom. (−1/−2) lies 0.51 eV above the valence-band top and 0.24 eV below the conduction-band bottom. No positive state was found to be stable in the gap.", "Counting from the valence-band top, the study from r²SCAN+rVV10's energies, in the same gap, has (0/−1) at 0.17 eV; (−1/−2) at 0.47 eV. Not all of that study's levels are settled.", "At a charge of 0, one In atom nearby moves 1.2 Å towards the site, and then has 3 Se at 2.75 to 2.90 Å and 2 Ge at 2.84 to 2.92 Å. At a charge of −1, with one unpaired electron and 44% of the atoms' spin on two Ge, one In atom nearby moves 1.4 Å towards the site, and then has 3 Ge at 2.82 to 2.98 Å and 3 Se at 2.85 to 2.95 Å. At a charge of −2, one In atom nearby moves 1.5 Å towards the site, and then has 3 Ge at 2.76 to 2.81 Å and 3 Se at 2.90 to 2.99 Å.", "That near the conduction-band bottom, and at so high a charge, (−1/−2) may not lie in the gap at all, given the error of the correction for the cell's size.", "The remaining notes are on the crystal's structure and ground state.", "In r²SCAN+rVV10, a gap as narrow as this crystal's is often half the real one, or less."]}, "run_times": {"this_property": ["Our DFT code, r²SCAN single point, 2 runs (6 atoms): 4 s (100 k-points) and 13 s (338 k-points) on 4 vCPUs.", "Our DFT code, r²SCAN single point with band energies, 3 runs (6 atoms): from 6 s (98 k-points, bands at 4 k-points) to 8 s (169 k-points, bands at 88 k-points) on 4 vCPUs, summing to 21 s.", "Our DFT code, HSE06 single point (6 atoms, 98 k-points): 21 s on 16 vCPUs (AMD EPYC).", "Our DFT code, r²SCAN DFPT permittivity and Born charges with their ground state (6 atoms, 64 k-points): 5.1 min on 4 vCPUs (AMD EPYC).", "Our DFT code, r²SCAN DFPT Γ-point phonons with their ground state (6 atoms, 64 k-points): 9.5 min on 4 vCPUs (AMD EPYC).", "pydefect, finite-size charge corrections, 26 runs: 2 to 3 s each on 4 vCPUs, summing to 62 s.", "Its runs, timed or not, include those on the perfect crystal, and the semilocal search for the defect's structures."]}}